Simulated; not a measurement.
{"step": "CH3C(CH3)NCHCH* → CH3CCH3* + CHCHN*", "face": "NiAl(100)", "about": "Part of a network of reactions for the thermal atomic layer deposition of NiAl on itself. The slab was cut from the crystal at rev-vdW-DF2's lattice (a = 2.881 Å), and is 8.6 Å thick, with its lowest 57% of atoms held and Al outermost. In rev-vdW-DF2 its surface energy is 26% above that of the lowest face that was tried, (110), at chemical potentials midway between those of the film's equilibria with its two neighbouring solids. In rev-vdW-DF2's tests of this slab with Cl, CO and an adatom, a finer k-mesh than the energies' moved an energy of adsorption by up to 0.02 eV (1.4%), a wider cell (where the site was the same) by 0.007 eV (0.4%), and more held layers by 0.03 eV (1.9%), where the percentages are of those energies' mean size.", "method": "Plane-wave PAW DFT in our DFT code. rev-vdW-DF2 made the structures and vibrations, from starts that learned potentials proposed, and r²SCAN+rVV10, optB88-vdW and RPBE are single points on those structures. optB88-vdW is close kin to rev-vdW-DF2, so their agreement shows little, and RPBE has no dispersion, so it binds large fragments too weakly. A star marks what is adsorbed. Each fragment is alone in its cell on a clean face, where a film that grows is crowded and rough. Energies are electronic, with no zero-point energy unless they say so. The slab is Al48Ni36, with its lowest 48 atoms held, in a cell of 1.00 nm² by 25 Å, with a dipole correction. Its k-mesh is 2×2 shifted for structures and 3×3 shifted for energies, which are extrapolated from a Gaussian smearing of 0.2 eV. Each energy had a search for lower electronic states. rev-vdW-DF2's also tested for a magnet, and the other methods have spin only where it found one. Wavenumbers are with the slab held still, so by the reduced mass the stretch of a bond to one of its atoms is too low, by up to about half where that atom is much the lighter. Reactants and products are each at their lowest found, and apart, from runs that aren't among those timed here. Atoms count as bonded within 1.22 times the sum of their covalent radii plus 0.1 Å, and hollows of different stacking aren't told apart.", "search": "The learned potential PET-MAD began 18 scans and 40 guesses with the bonds half made, and refined the lowest, which it also tried at 24 other places. Another learned potential climbed from 32 copies of the lowest tops. DFT tried 1 of the lowest paths, and a lower one may exist. Moves between sites and conformers are taken to be faster than the step. One calculator jumped between all these structures, which is the likely cause of any warning on its trajectory's energy.", "known_errors": ["Against 15 barriers of small molecules on Ru, Rh, Ir and NiAl, derived from measurements (three are those of functionals that match molecular beams, one of them RPBE), the mean absolute error was 0.41 eV (46% of the mean size) in rev-vdW-DF2, 0.50 (55%) in r²SCAN+rVV10, 0.35 (39%) in optB88-vdW and 0.16 (18%) in RPBE. On average rev-vdW-DF2 put the 7 from the gas 0.56 eV (77%) too low, the 5 splittings on the surface 0.29 eV (31%) too low and the 3 recombinations 0.28 eV (22%) too high. In rev-vdW-DF2, 29 differences between them of over 0.2 eV (0.87 on average) were 58% off, and 86% had the right sign. So rev-vdW-DF2 missed our pass mark (0.2 eV and 25%, with differences under 50% off and 85% right in sign). RPBE met it. Trends between faces are barely tested. No measured case had a halogen, a precursor or a large ligand, or was on Mo or a silicide.", "A random 162 steps were searched again on PET-MAD alone, about three times as hard and from another seed. In rev-vdW-DF2 its top was over 0.1 eV lower (about 14% of a typical barrier) in 24, and that much higher in 11. Only 10 of the lower ones were converged saddles that lead to the products, and those were at most 0.5 eV lower.", "As a test of the program alone, VASP made r²SCAN+rVV10 single points on the same structures for 1099 steps of smaller fragments without spin. Its barriers differed from our DFT code's by a mean 0.004 eV (0.6% of their mean size), and by at most 0.03."], "outcome": "The top is a saddle that was converged on DFT's forces, with a negative curvature along its mode. DFT relaxations from its two sides gave the structures before and after it. Those could stop at 0.05 eV/Å, so either may be a shelf and no true minimum.", "top_above_the_reactants_eV": {"rev-vdW-DF2": 0.82, "r²SCAN+rVV10": 0.84, "optB88-vdW": 0.75, "RPBE": 1.02, "range": "0.27 eV, 31% of their mean size (0.09 eV without RPBE)"}, "reaction_energy_eV": {"rev-vdW-DF2": -0.75, "r²SCAN+rVV10": -0.83, "optB88-vdW": -0.85, "RPBE": -0.65, "range": "0.20 eV, 26% of their mean size (0.10 eV without RPBE)", "signs": "agree"}, "rates": {"about": "By transition-state theory, at kT/h over the highest in free energy of the top and the two sides, with no tunnelling, diffusion or count of equivalent paths. Where two fragments meet, a constant is per site, and is to be multiplied by both coverages. The adsorbate's atoms vibrate harmonically on a rigid slab, with imaginary modes and those under 50 cm⁻¹ raised to that, which understates the entropy of what is loosely bound.", "°C": [200, 300, 400], "forward": {"rev-vdW-DF2_zero_point_change_to_the_top_eV": -0.13, "rev-vdW-DF2_prefactor_over_the_top_at_300_°C_per_s": "5.4e+12", "log10_rate_constant_per_s": {"rev-vdW-DF2": [5.3, 6.6, 7.6], "r²SCAN+rVV10": [5.1, 6.5, 7.5], "optB88-vdW": [6.1, 7.3, 8.2], "RPBE": [3.1, 4.9, 6.1], "range": [3.0, 2.4, 2.1], "range_without_RPBE": [1.0, 0.8, 0.7]}}, "backward": {"rev-vdW-DF2_zero_point_change_to_the_top_eV": -0.05, "rev-vdW-DF2_prefactor_over_the_top_at_300_°C_per_s": "1.5e+13", "log10_rate_constant_per_s": {"rev-vdW-DF2": [-3.1, -0.2, 1.9], "r²SCAN+rVV10": [-4.1, -1.0, 1.2], "optB88-vdW": [-3.3, -0.4, 1.7], "RPBE": [-4.1, -1.0, 1.1], "range": [1.0, 0.8, 0.8], "range_without_RPBE": [1.0, 0.8, 0.7]}}}, "in_rev-vdW-DF2": {"apart": {"CH3C(CH3)NCHCH*": "C to 2 Al; C to 1 Al; N to 1 Al", "CH3CCH3*": "C to 2 Al", "CHCHN*": "C to 2 Al; N to 2 Al"}, "along_the_path": {"before": {"eV_against_the_top_on_the_structures_mesh": -0.73, "parting_N5–C6_Å": 1.54, "bonded": "C to 2 Al; N to 2 Al; C to 1 Al"}, "top": {"eV_against_the_top_on_the_structures_mesh": 0.0, "parting_N5–C6_Å": 2.25, "bonded": "C to 2 Al; N to 2 Al; C to 1 Al"}, "after": {"eV_against_the_top_on_the_structures_mesh": -0.79, "parting_N5–C6_Å": 3.01, "bonded": "C to 2 Al (×2); N to 2 Al"}}, "at_the_top": {"bonds_to_the_slab_Å": {"C1–Al(s)": [2.05, 2.2], "N5–Al(s)": [1.92, 1.97], "C6–Al(s)": [2.07]}, "own_bonds_Å": {"C1–C3": 1.41, "C3–N5": 1.37, "C6–C7": 1.5, "C6–C11": 1.5}, "bader_charge_e": -2.79, "bader_charges_e": {"C1": -1.05, "C3": 0.39, "N5": -1.61, "C6": -0.54, "C7": 0.01, "C11": 0.02}, "work_function_eV": {"clean": 4.22, "with_it": 3.57}, "largest_move_of_a_slab_atom_Å": 0.22, "wavenumbers_cm-1": "282i 90 120 146 193 197 215 232 246 257 286 375 402 445 486 660 785 858 870 889 956 971 1003 1122 1144 1194 1220 1320 1333 1348 1377 1395 1404 1419 2791 2881 2903 2906 2926 2940 2948 2983", "structure_Å": "C1 0.00 0.00 1.67; H2 -0.54 0.54 2.47; C3 1.23 -0.54 2.10; H4 1.62 -0.27 3.10; N5 2.06 -1.32 1.33; C6 3.19 -3.14 2.02; C7 2.15 -3.74 2.91; H8 2.60 -4.58 3.47; H9 1.29 -4.16 2.35; H10 1.77 -3.02 3.66; C11 4.24 -2.40 2.80; H12 3.82 -1.82 3.65; H13 4.83 -1.70 2.18; H14 4.97 -3.12 3.21; Al(s) 0.48 1.43 0.07; Al(s) -1.01 -0.79 0.07; Al(s) 2.99 -0.24 -0.04; Al(s) 1.40 -2.39 -0.12; Al(s) 3.69 -3.96 0.19"}}, "run_times": ["a search for a fragment's poses with the learned potential PET-MAD (98 atoms): 687 s on 16 vCPUs (AMD EPYC).", "a search for a step's saddles with the learned potential PET-MAD (98 atoms): 1,062 s on 16 vCPUs (Intel Xeon).", "rev-vdW-DF2 search for a saddle and its ends in our DFT code, with the learned potential PET-MAD choosing the steps (98 atoms): 382 s on 16 vCPUs (Intel Xeon).", "rev-vdW-DF2 relaxation of a slab in our DFT code (84 atoms): 53 s on 16 vCPUs (Intel Xeon).", "rev-vdW-DF2 single point on a slab in our DFT code, with a search for lower electronic states, 3 runs (84 to 98 atoms): 25 to 940 s each on 16 vCPUs (AMD EPYC, Intel Xeon).", "r²SCAN+rVV10 single point on a slab in our DFT code, with a search for lower electronic states, 2 runs (84 to 98 atoms): 214 to 241 s each on 16 vCPUs (Intel Xeon).", "optB88-vdW single point on a slab in our DFT code, with a search for lower electronic states, 2 runs (84 to 98 atoms): 37 to 53 s each on 16 vCPUs (AMD EPYC).", "RPBE single point on a slab in our DFT code, with a search for lower electronic states, 2 runs (84 to 98 atoms): 31 to 58 s each on 16 vCPUs (AMD EPYC, Intel Xeon).", "searches for saddles and their ends with a learned potential, and not DFT (98 atoms): 17 s on one shared H100.", "rev-vdW-DF2 force constants of an adsorbate by finite differences in our DFT code, 3 runs (98 atoms): 354 to 752 s each on 16 vCPUs (AMD EPYC, Intel Xeon)."]}